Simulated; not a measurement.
{"formula": "AgCdGaTe3", "space_group": "Cm", "property": "relaxed structure and formation energy", "method": {"name": "r²SCAN+rVV10", "program": "dft", "known_error": "On compounds with a large volume per atom in our tests, it missed measured formation enthalpies by 0.06 eV per atom and volumes by 1.7% on average. Its competing phases and elements may have used one too. Put on one zero, their energies agreed within 0.13 meV per atom in nine of ten, but about one magnetic run in fifty ended in another state."}, "notes": ["A learned potential took the relaxation's first steps, and DFT finished it. No distortion of lower symmetry was looked for, except any that an order of spins or orbitals brings, so the crystal may be unstable against one.", "The values with spin–orbit coupling rest on a further run, with no atom moved. All the others leave it out.", "The hull is built from a list of measured and predicted phases of these elements, in the same method. Most of those were relaxed by a learned potential and then loosely by DFT, which in a few left the potential's cell as it was.", "In our tests the cohesive energies of 22 transition metals missed by 0.4 eV per atom on average, and a compound carries its elements' errors in proportion.", "A label such as Te1 counts that element's sites, in the structure's order.", "The formation energy is relative to fcc Ag, hcp Cd, α-Ga and trigonal Te.", "Our list of phases has no other structure of this formula, so none was compared.", "Its two gaps alone don't show whether spin–orbit coupling has inverted the bands.", "r²SCAN+rVV10 puts Cu's and Ag's filled d levels too high, so such a compound's gap is typically 0.6 to 1.1 eV too narrow, and can close.", "With spin–orbit coupling a gap in r²SCAN+rVV10 is usually too narrow, unless the bands are inverted, so it needn't be nearer the real one than the gap without."], "caution": "Some of these results are doubtful; see the notes after them.", "values": {"formation_energy_eV_per_atom": -0.351, "energy_above_hull_meV_per_atom": 22, "cohesive_energy_eV_per_atom": 2.86, "band_gap_eV": 0.3, "gap_is_direct": true, "least_direct_gap_eV": 0.3, "density_g_per_cm3": 5.88, "volume_Å3_per_atom": 31.67, "magnetic_order": "none", "formation_energy_with_spin_orbit_eV_per_atom": -0.344, "band_gap_with_spin_orbit_eV": 0.2, "least_direct_gap_with_spin_orbit_eV": 0.2, "dimensions_of_bonding": 3, "is_polar": true, "nearest_neighbours_Å": {"Ga–Te": 2.57, "Ag–Te": 2.75, "Cd–Te": 2.8}, "neighbours": {"Ag": "4 Te (2 at 2.75, 1 at 2.77 and 1 at 2.78 Å) [AgTe₄ tetrahedron]", "Cd": "4 Te (1 at 2.80, 2 at 2.81 and 1 at 2.85 Å) [CdTe₄ tetrahedron, angles 104 to 112°]", "Ga": "4 Te (1 at 2.57, 1 at 2.61 and 2 at 2.71 Å) [GaTe₄ tetrahedron]", "Te1": "2 Ga at 2.71 Å, 1 Ag at 2.77 Å and 1 Cd at 2.85 Å", "Te2": "1 Ga at 2.57 Å, 2 Ag at 2.75 Å and 1 Cd at 2.80 Å", "Te3": "1 Ga at 2.61 Å, 1 Ag at 2.78 Å and 2 Cd at 2.81 Å"}, "lowest_mixture_of_other_formulas": [{"formula": "AgGaTe2", "space_group": "I-42d", "share_of_atoms": 0.667, "formation_energy_eV_per_atom": -0.301, "structure_is_from": "the Materials Project"}, {"formula": "CdTe", "space_group": "F-43m", "share_of_atoms": 0.333, "formation_energy_eV_per_atom": -0.517, "structure_is_from": "the Materials Project"}], "energy_above_that_mixture_meV_per_atom": 22}, "structure": {"cell": {"a": 14.825, "b": 4.427, "c": 6.43, "beta": 115.76}, "sites": [["Ag", "2a", 0, 0, 0], ["Cd", "2a", 0.3273, 0, 0.3238], ["Ga", "2a", 0.6592, 0, 0.6402], ["Te", "2a", 0.1593, 0, 0.8831], ["Te", "2a", 0.5006, 0, 0.2534], ["Te", "2a", 0.8247, 0, 0.59]], "relaxed_in": "r²SCAN+rVV10", "before_relaxation": {"source": "a calculated one, made by putting other elements into a structure from the Materials Project or the Crystallography Open Database and relaxing it with the learned potential PET-OMat", "space_group": "Cm", "cell": {"a": 15.06, "b": 4.544, "c": 6.467, "beta": 115.38}, "sites": [["Ag", "2a", 0, 0, 0], ["Cd", "2a", 0.3283, 0, 0.3207], ["Ga", "2a", 0.66, 0, 0.6376], ["Te", "2a", 0.1597, 0, 0.8802], ["Te", "2a", 0.5015, 0, 0.248], ["Te", "2a", 0.8258, 0, 0.5856]]}}, "notes_on_the_results": {"notes": ["With a gap as narrow as this crystal's, r²SCAN+rVV10 can put the wrong valley lowest, as it does in Ge.", "Through its 4 Te, Ag shares corners with 2 Ag (Ag–Te–Ag 107°), 5 Cd and 5 Ga. Through its 4 Te, Cd shares corners with 5 Ag, 2 Cd (Cd–Te–Cd 104°) and 5 Ga. Through its 4 Te, Ga shares corners with 5 Ag, 5 Cd and 2 Ga (Ga–Te–Ga 110°).", "No moments survive from a start with parallel spins.", "The band gap is direct, at Γ."]}, "run_times": {"relaxation_and_ground_state": ["The learned potential PET-MAD, first guess at the structure, which DFT may not use (6 atoms): 9 s on 4 vCPUs (Intel Xeon).", "r²SCAN+rVV10 single point, 5 runs (6 atoms): from 6 s (64 k-points, light settings) to 15 s (64 k-points) on 4 vCPUs, summing to 51 s.", "r²SCAN+rVV10 relaxation (6 atoms, 120 k-points, 6 steps): 30 s on 4 vCPUs (Intel Xeon 6975P-C).", "r²SCAN+rVV10 single point with band energies, 2 runs (6 atoms, 135 k-points): 11 s (bands at 16 k-points) and 22 s (bands at 164 k-points) on 4 vCPUs (AMD EPYC 9R45).", "r²SCAN+rVV10+SOC single point with band energies (6 atoms, 64 k-points, bands at 10 k-points): 51 s on 4 vCPUs (Intel Xeon Platinum 8259CL).", "r²SCAN+rVV10+SOC single point with band energies (6 atoms, 64 k-points, with a search for the band edges over many further k-points): 11 s on 16 vCPUs (AMD EPYC).", "Together these used 15 vCPU-minutes."]}}